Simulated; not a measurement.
{"formula": "Ba2In4Ga3Ge", "space_group": "P-4m2", "property": "relaxed structure and formation energy", "method": {"name": "r²SCAN", "program": "dft", "known_error": "On alloys and other crystals with few anions or none in our tests, it missed measured formation enthalpies by 0.05 eV per atom and volumes by 1.5% on average. Its competing phases and elements may have used any of our builds. Put on one zero, their energies agreed within 0.13 meV per atom in nine of ten, but about one magnetic run in fifty ended in another state."}, "notes": ["A learned potential took the relaxation's first steps, and DFT finished it. No distortion of lower symmetry was looked for, except any that an order of spins or orbitals brings, so the crystal may be unstable against one.", "The hull is built from a list of measured and predicted phases of these elements, in the same method. Most of those were relaxed by a learned potential and then loosely by DFT, which in a few left the potential's cell as it was.", "The states at the Fermi level are averaged over about 0.1 eV.", "A label such as In1 counts that element's sites, in the structure's order.", "Our list of phases has no other structure of this formula, so none was compared."], "structure": {"cell": {"a": 4.874, "c": 11.151}, "sites": [["Ba", "2g", 0, 0.5, 0.2572], ["In", "1a", 0, 0, 0], ["In", "1b", 0.5, 0.5, 0], ["In", "2g", 0, 0.5, 0.6252], ["Ga", "1c", 0.5, 0.5, 0.5], ["Ga", "2g", 0, 0.5, 0.8682], ["Ge", "1d", 0, 0, 0.5]], "relaxed_in": "r²SCAN", "before_relaxation": {"source": "a calculated one from the Alexandria database", "space_group": "P-4m2", "cell": {"a": 4.933, "c": 11.269}, "sites": [["Ba", "2g", 0, 0.5, 0.2591], ["In", "1a", 0, 0, 0], ["In", "1b", 0.5, 0.5, 0], ["In", "2g", 0, 0.5, 0.6234], ["Ga", "1c", 0.5, 0.5, 0.5], ["Ga", "2g", 0, 0.5, 0.867], ["Ge", "1d", 0, 0, 0.5]]}}, "values": {"formation_energy_eV_per_atom": -0.466, "energy_above_hull_meV_per_atom": 40, "cohesive_energy_eV_per_atom": 3.07, "band_gap_eV": 0.0, "states_at_fermi_level_per_eV_per_atom": 0.22, "unenhanced_sommerfeld_coefficient_mJ_per_K2_per_mol_of_atoms": 0.51, "density_g_per_cm3": 6.37, "volume_Å3_per_atom": 26.49, "magnetic_order": "none", "dimensions_of_bonding": 3, "is_polar": false, "nearest_neighbours_Å": {"In–Ga": 2.71, "In–Ge": 2.81, "Ba–Ga": 3.64}, "neighbours": {"Ba": "6 Ga (2 at 3.64 and 4 at 3.72 Å), 2 Ge at 3.64 Å and 8 In (4 at 3.69 and 4 at 3.76 Å)", "In1 and In2": "4 Ga at 2.85 Å, 4 In at 3.45 Å and 4 Ba at 3.76 Å [distorted cuboctahedron]", "In3": "3 Ga (1 at 2.71 and 2 at 2.81 Å), 2 Ge at 2.81 Å and 4 Ba at 3.69 Å", "Ga1": "4 In at 2.81 Å, 4 Ge at 3.45 Å and 4 Ba at 3.64 Å", "Ga2": "5 In (1 at 2.71 and 4 at 2.85 Å) and 4 Ba at 3.72 Å", "Ge": "4 In at 2.81 Å, 4 Ga at 3.45 Å and 4 Ba at 3.64 Å"}, "lowest_mixture_of_other_formulas": [{"formula": "BaIn4", "space_group": "I4/mmm", "share_of_atoms": 0.5, "formation_energy_eV_per_atom": -0.513, "structure_is_from": "the Materials Project"}, {"formula": "BaGa4", "space_group": "I4/mmm", "share_of_atoms": 0.25, "formation_energy_eV_per_atom": -0.509, "structure_is_from": "the Materials Project"}, {"formula": "BaGa2Ge2", "space_group": "Pnma", "share_of_atoms": 0.25, "formation_energy_eV_per_atom": -0.49, "structure_is_by_analogy": true}], "energy_above_that_mixture_meV_per_atom": 40}, "notes_on_the_results": {"notes": ["The formation energy is relative to bcc Ba, tetragonal In, α-Ga and diamond Ge.", "No moments survive from a start with parallel spins."]}, "run_times": {"relaxation_and_ground_state": ["The learned potential PET-MAD, first guess at the structure, which DFT may not use (10 atoms): 16 s on 4 vCPUs (AMD EPYC).", "r²SCAN single point, 4 runs (10 atoms): from 10 s (32 k-points, spin-polarised) to 25 s (300 k-points) on 4 vCPUs (AMD EPYC), summing to 68 s.", "r²SCAN relaxation (10 atoms, 144 k-points, 4 steps): 10 s on 16 vCPUs (AMD EPYC).", "r²SCAN single point with band energies (10 atoms, 192 k-points, bands at 104 k-points): 14 s on 16 vCPUs (AMD EPYC).", "Together these used 12 vCPU-minutes."]}}